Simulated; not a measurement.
{"formula": "CaBi2MnO6", "space_group": "R3", "property": "surface energy and band edges", "of": {"face": "(1 0 -1 4)", "terminations": ["O, with O at 0.26 Å and O at 0.46 Å beneath it as cut", "O, with 2 O at 0.97 Å beneath it as cut"]}, "method": {"name": "r²SCAN+U (U = 1.7 eV on Mn) on a slab", "program": "dft"}, "notes": ["The cut breaks 8.6 Bi–O (2.30 to 2.52 Å), 6.5 Ca–O (2.21 to 2.36 Å) and 2.2 Mn–O (1.91 Å) bonds per nm², for the two new faces together.", "The slab's two sides differ, so its energy and stress are their means, and any pair of numbers is in the order of the terminations.", "With a U, the d or f electrons at a face may have several states, and no other was sought.", "The slab is bare and stoichiometric. A learned potential (PET-OMat) chose its cut.", "The values leave out spin–orbit coupling.", "The remaining notes are on the crystal's structure and ground state.", "In our tests on oxides, the gap in r²SCAN with a U missed measured ones by 0.5 eV on average, and was about as often too wide as too narrow.", "With spin–orbit coupling a gap in r²SCAN+U is usually too narrow, so it needn't be nearer the real one than the gap without.", "r²SCAN+U can choose the wrong magnetic order, or give one to a crystal that really has none."], "caution": "Some of these results are doubtful; see the notes after them.", "structure": {"cell": {"a": 5.716, "c": 14.227}, "sites": [["Ca", "3a", 0, 0, 0], ["Bi", "3a", 0, 0, 0.2208], ["Bi", "3a", 0, 0, 0.7238], ["Mn", "3a", 0, 0, 0.5131], ["O", "9b", 0.0482, 0.77, 0.5992], ["O", "9b", 0.0914, 0.3421, 0.1113]], "relaxed_in": "r²SCAN+U (U = 1.7 eV on Mn)", "starting_structure": "a calculated one from the Alexandria database", "slab": {"atoms": 60, "thickness_A": 17.3, "surface_cell": {"a": 5.72, "b": 8.13, "gamma": 90.0}}}, "values": {"mean_surface_energy_J_per_m2": null, "ionisation_energy_eV": null, "electron_affinity_eV": null}, "ground_state": {"method": "r²SCAN+U", "program": "dft", "energy_above_hull_meV_per_atom": 68, "magnetic_order": "antiferromagnetic"}, "notes_on_the_results": {"notes": ["As cut, the slab has an electric field inside, from a polar cut or from charge that passes between its sides, and it wasn't relaxed. Another termination of this face needn't have one. Such a field tilts a slab's levels, and makes its energy depend on its thickness. So its figures are unreliable, and none is given as a value."], "on_the_method": {"known_error": "None applies, since it gives no value."}}, "run_times": {"this_property": ["The learned potential PET-OMat, first guess at the structure, which DFT may not use (20 atoms): 10 s on 4 vCPUs (Intel Xeon).", "The learned potential PET-OMat, screening and relaxations of candidate slabs, 9 runs: from 8 s (at most 96 atoms) to 12 min (at most 200 atoms, 8 faces) on 16 vCPUs, summing to 28 min.", "r²SCAN+U single point, 33 runs (spin-polarised): from 9 s (20 atoms, 40 k-points) to 16 min (120 atoms, 35 k-points, cell with vacuum) on 16 vCPUs, summing to 2.0 h.", "r²SCAN+U single point, 6 runs (spin-polarised, cell with vacuum): from 16 min (320 atoms, 4 k-points) to 45 min (320 atoms, 15 k-points) on 32 vCPUs (Intel Xeon), summing to 2.8 h.", "r²SCAN+U relaxation in a fixed cell, 4 runs (spin-polarised, cell with vacuum): from 2.2 min (60 atoms, 4 k-points, 7 steps) to 10 min (160 atoms, 6 k-points, 10 steps) on 16 vCPUs (AMD EPYC), summing to 18 min.", "r²SCAN+U relaxation in a fixed cell (160 atoms, 16 k-points, spin-polarised, cell with vacuum, 6 steps): 27 min on 32 vCPUs (Intel Xeon).", "r²SCAN+U single point with band energies (160 atoms, 30 k-points, bands at 14 k-points, spin-polarised, cell with vacuum): 51 min on 32 vCPUs (Intel Xeon).", "r²SCAN+U single point with band energies (20 atoms, 24 k-points, bands at 1 k-point, spin-polarised): 32 s on 4 vCPUs (Intel Xeon).", "r²SCAN+U single point with band energies (100 atoms, 12 k-points, bands at 17 k-points, spin-polarised, cell with vacuum): 5.9 min on 16 vCPUs (AMD EPYC).", "HSE06 single point with band energies (20 atoms, 24 k-points, bands at 2 k-points, spin-polarised): 82 s on 16 vCPUs (AMD EPYC).", "HSE06 single point (100 atoms, 4 k-points, spin-polarised, cell with vacuum): 20 min on 16 vCPUs (Intel Xeon).", "Together these used 182 vCPU-hours.", "These runs were for 10 cuts of its faces together."]}}